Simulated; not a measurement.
{"formula": "Tl3La2DyTe6", "space_group": "C2/m", "property": "refractive index and optical absorption", "method": {"name": "r²SCAN+rVV10 by independent particles, moved to HSE06's gap, without excitons, local fields, phonons or spin–orbit coupling", "program": "our DFT code", "known_error": "We have no test with 4f electrons held in the core, and in our tests on 54 other crystals with direct gaps over 1.2 eV, it missed the refractive index measured below the gap by 3% on average."}, "notes": ["Spin–orbit coupling, which is left out, narrows the band gap by an estimated 0.08 eV, but hardly changes the least direct one.", "The onsets share the error of HSE06's gap. In our tests on six semiconductors with 4f electrons in the core, HSE06's gap was narrower than the measured one, mostly an edge of absorption, by 0.35 eV on average and by up to 0.6.", "Coordinates of k are in the reciprocal axes of the conventional cell.", "The remaining notes are on the crystal's structure and ground state.", "Dy is calculated as trivalent, with its 4f electrons held in the core, so their moment and levels are left out. Its PAW file is pslibrary's, regenerated with an added f projector that was set by agreement with VASP.", "Without spin–orbit coupling, a narrow gap in r²SCAN+rVV10 of a compound of Sb, Te, Hg or Tl can be too wide as well as too narrow.", "The ground state's values with spin–orbit coupling are our DFT code's without it, plus the changes that VASP finds in r²SCAN, since our DFT code can't add it with our PAW files that hold 4f electrons in the core."], "caution": "Some of these results are doubtful; see the notes after them.", "structure": {"cell": {"a": 7.894, "b": 13.664, "c": 8.469, "beta": 108.09}, "sites": [["Tl", "2a", 0, 0, 0], ["Tl", "4g", 0, 0.3301, 0], ["La", "4h", 0, 0.1662, 0.5], ["Dy", "2d", 0, 0.5, 0.5], ["Te", "4i", 0.2538, 0, 0.7245], ["Te", "8j", 0.2341, 0.3393, 0.7207]], "relaxed_in": "r²SCAN+rVV10", "starting_structure": "a calculated one from the Alexandria database"}, "values": {"refractive_index_at_long_wavelengths": 2.92, "electronic_permittivity": 8.54, "refractive_index_at_589_nm": 3.36, "birefringence_at_long_wavelengths": 0.022, "birefringence_at_589_nm": 0.009, "abbe_number": null, "onset_of_direct_absorption_at_1_per_μm_eV": 2.38, "onset_above_band_gap_eV": 1.18, "onset_of_direct_absorption_at_10_per_μm_eV": 2.88, "direct_absorption_at_589_nm_per_μm": 0.018, "efficiency_of_an_ideal_solar_cell_0.5_μm_thick_by_direct_absorption_percent": 6.4}, "ground_state": {"method": "r²SCAN+rVV10", "program": "our DFT code", "energy_above_hull_meV_per_atom": 4, "magnetic_order_without_4f_moments": "none"}, "notes_on_the_results": {"notes": ["Every transition is moved up by 0.30 eV, which makes the least direct gap 1.85 eV, as in HSE06. The band gap in HSE06 is 1.20 eV, and without phonons nothing is absorbed between the two.", "The transition across r²SCAN+rVV10's least direct gap, at the zone-boundary point k = (0, 0, 0.5), is weak: its Kane energy 2|p|²/m is 0.02 eV, as a mean over polarisations. The first transition at that point whose mean Kane energy is 1 eV or more lies 1.25 eV higher.", "Direct absorption that is under 1 per μm, but can still matter in a thick piece, begins at the least direct gap of 1.85 eV.", "The polarisations' onsets lie close together: their spread, from where one reaches 1 per μm to where all do, is 0.06 eV.", "Up to 9 eV, the mean ε₂, smoothed by 0.1 eV, has a peak of 18 at 4.6 eV.", "Light of 589 nm lies above the direct gap, so the index there is the real part of a complex one, which we haven't tested and which can change fast with the wavelength. The mean index rises by 0.5294 from 656 to 486 nm, for an Abbe number of 4.5, which doesn't count, since the crystal absorbs at or near those wavelengths.", "Sunlight (AM1.5G) offers 40.0 mA/cm² above the band gap of 1.20 eV, of which a film 500 nm thick on a mirror, with no reflection at its front, absorbs 8.0 by direct transitions. With only the radiative loss of a perfect absorber with that gap, a film's efficiency would be 6.4%. With so indirect a gap a real film also absorbs with a phonon's help, as silicon does, and could be far more efficient.", "If p, d or f levels of Tl and Te form a band edge, spin–orbit coupling mixes them, which can brighten a weak or forbidden transition, though not one that parity forbids. The 4f electrons of Dy are held in the core, so every transition from or to them is missing, and the real crystal can absorb light below these onsets. r²SCAN+rVV10 misplaces the f levels of La, so the transitions from or to them are unreliable."]}, "run_times": {"this_property": ["Our DFT code, HSE06 single point with band energies (12 atoms, 36 k-points, bands at 6 k-points): 5.2 min on 32 vCPUs (Intel Xeon).", "Our DFT code, r²SCAN+rVV10 single point with independent-particle optics (12 atoms, 36 k-points, 187 bands, k·p interpolation between the k-points): 4.5 min on 4 vCPUs (Intel Xeon).", "Our DFT code, r²SCAN+rVV10 single point with independent-particle optics (12 atoms, 36 k-points, 1 k-point for the optics, 54 empty bands): 87 s on 4 vCPUs (Intel Xeon).", "Together these used 3.2 vCPU-hours."]}}